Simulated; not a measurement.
{"formula": "Ba2Ag3In5", "space_group": "Ibam", "property": "electric field gradients and quadrupole couplings", "method": {"name": "r²SCAN", "program": "dft", "known_error": "In our tests on 74 crystals, 83 quadrupole couplings of various elements lay typically 10% from the measured ones, and within 25% four times in five, though small ones can be far off."}, "notes": ["The gradients are for atoms at rest. Vzz is the tensor's principal value of largest size. A coupling is the size of eQVzz/h, for the isotope's tabulated quadrupole moment Q (Stone, IAEA, INDC(NDS)-0833, 2021). A site's number counts its element's sites in the structure's order.", "Spin–orbit coupling is left out, which can move the gradients at and beside In. In our tests it moved some heavy elements' by next to nothing, and Bi's in Bi₂Se₃ by over half."], "caution": "Some of these results are doubtful; see the notes after them.", "structure": {"cell": {"a": 11.918, "b": 13.58, "c": 6.816}, "sites": [["Ba", "8j", 0.2471, 0.1275, 0], ["Ag", "4a", 0, 0, 0.25], ["Ag", "8j", 0.1336, 0.3785, 0], ["In", "4b", 0.5, 0, 0.25], ["In", "8g", 0, 0.2568, 0.25], ["In", "8j", 0.1317, 0.8801, 0]], "relaxed_in": "r²SCAN", "starting_structure": "a calculated one from the Alexandria database"}, "values": {"sites": {"Ba": {"Vzz_1e21_V_per_m2": 3.08, "asymmetry": 0.04, "isotope": "137Ba", "quadrupole_coupling_size_MHz": 17.6, "highest_NQR_line_MHz": 8.78}, "Ag1": {"Vzz_1e21_V_per_m2": -1.71, "asymmetry": 0.08}, "Ag2": {"Vzz_1e21_V_per_m2": -2.09, "asymmetry": 0.4}, "In1": {"Vzz_1e21_V_per_m2": -4.36, "asymmetry": 0.06, "Vzz_axis": "along a", "isotope": "115In", "quadrupole_coupling_size_MHz": 81.3, "highest_NQR_line_MHz": 13.5}, "In2": {"Vzz_1e21_V_per_m2": -8.31, "asymmetry": 0.23, "Vzz_axis": "along a", "isotope": "115In", "quadrupole_coupling_size_MHz": 155, "highest_NQR_line_MHz": 25.7}, "In3": {"Vzz_1e21_V_per_m2": -1.04, "asymmetry": 0.12, "Vzz_axis": "at 28° to its shortest bond (to Ag)", "isotope": "115In", "quadrupole_coupling_size_MHz": 19.4, "highest_NQR_line_MHz": 3.23}}}, "ground_state": {"method": "r²SCAN", "program": "dft", "energy_above_hull_meV_per_atom": 18, "magnetic_order": "none"}, "notes_on_the_results": {"notes": ["At In3, a coarser mesh of k-points changes the gradient by 25%.", "By Löwdin's projections, In1's p orbital along the axis of Vzz holds 0.81 electrons, and the two across it 0.70 each on average; In2's p orbital along the axis of Vzz holds 0.81 electrons, and the two across it 0.68 each on average; In3's p orbital along the axis of Vzz holds 0.77 electrons, and the two across it 0.77 each on average. These counts move charge from anions to cations, so they compare only between sites with like neighbours, and to about 0.03 electron. In our tests an imbalance of under 0.2 electron followed the gradient poorly.", "At Ba, Ag1 and Ag2, a coarser mesh of k-points may change the gradient by up to a quarter, or by 0.04 × 10²¹ V/m² where it is small."]}, "run_times": {"this_property": ["r²SCAN single point with electric field gradients, 2 runs (20 atoms): 16 s (192 k-points) and 57 s (360 k-points) on 16 vCPUs.", "r²SCAN single point (20 atoms, 192 k-points): 58 s on 16 vCPUs (Intel Xeon).", "Together these used 35 vCPU-minutes."]}}